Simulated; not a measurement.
{"formula": "La2PdAgZn4", "space_group": "Amm2", "property": "electric field gradients and quadrupole couplings", "method": {"name": "r²SCAN", "program": "our DFT code", "known_error": "In our tests on 74 crystals, 83 quadrupole couplings of various elements lay typically 10% from the measured ones, and within 25% four times in five, though small ones can be far off."}, "notes": ["The gradients are for atoms at rest. Vzz is the tensor's principal value of largest size. A coupling is the size of eQVzz/h, for the isotope's tabulated quadrupole moment Q (Stone, IAEA, INDC(NDS)-0833, 2021). A site's number counts its element's sites in the structure's order.", "The gradient at Pd is what is left of large parts that cancel. In our repeats of gradients over 0.3 × 10²¹ V/m² that passed our other checks, our DFT code's and VASP's sizes differed by over a quarter at 3 of 36 sites of Pd and 12 of 55 of Pt."], "caution": "Some of these results are doubtful; see the notes after them.", "values": {"sites": {"La1": {"Vzz_1e21_V_per_m2": 7.77, "asymmetry": 0.33, "Vzz_axis": "along a", "isotope": "139La", "quadrupole_coupling_size_MHz": 38.7, "highest_NQR_line_MHz": 8.2}, "La2": {"Vzz_1e21_V_per_m2": -5.43, "asymmetry": 0.96, "Vzz_axis": "along b", "isotope": "139La", "quadrupole_coupling_size_MHz": 27.1, "highest_NQR_line_MHz": 5.23}, "Pd": {"Vzz_1e21_V_per_m2": 16.5, "asymmetry": 0.1, "isotope": "105Pd", "quadrupole_coupling_size_MHz": 264, "highest_NQR_line_MHz": 79.1}, "Ag": {"Vzz_1e21_V_per_m2": 14.7, "asymmetry": 0.19}, "Zn1": {"Vzz_1e21_V_per_m2": 3.02, "asymmetry": 0.75, "isotope": "67Zn", "quadrupole_coupling_size_MHz": 8.91, "highest_NQR_line_MHz": 2.46}, "Zn2": {"Vzz_1e21_V_per_m2": -2.1, "asymmetry": 0.0, "isotope": "67Zn", "quadrupole_coupling_size_MHz": 6.18, "highest_NQR_line_MHz": 1.85}}}, "structure": {"cell": {"a": 7.032, "b": 4.587, "c": 10.037}, "sites": [["La", "2a", 0, 0, 0], ["La", "2b", 0.5, 0, 0.1666], ["Pd", "2a", 0, 0, 0.2856], ["Ag", "2b", 0.5, 0, 0.8721], ["Zn", "4c", 0.1828, 0, 0.711], ["Zn", "4c", 0.3114, 0, 0.4506]], "relaxed_in": "r²SCAN", "starting_structure": "a calculated one from the Open Quantum Materials Database"}, "ground_state": {"method": "r²SCAN", "program": "our DFT code", "energy_above_hull_meV_per_atom": 22, "magnetic_order": "none"}, "notes_on_the_results": {"notes": ["At Pd, Ag, Zn1 and Zn2, a coarser mesh of k-points may change the gradient by up to a quarter, or by 0.04 × 10²¹ V/m² where it is small.", "Where the asymmetry is near 1, Vzz's sign and axis say little."]}, "run_times": {"this_property": ["Our DFT code, r²SCAN single point with electric field gradients, 2 runs (8 atoms): 27 s (1,344 k-points) and 32 s (2,304 k-points) on 16 vCPUs (AMD EPYC)."]}}